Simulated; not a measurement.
{"formula": "BaGaH5", "space_group": "P2_1", "property": "Seebeck coefficient against doping and temperature", "of": {"carriers": "holes"}, "method": {"name": "Boltzmann equation at a constant relaxation time, on HSE06's bands with spin–orbit coupling, as our own script fitted them to its levels and r²SCAN's", "program": "The DFT code and BoltzTraP2 26.3.1", "known_error": "In our only tests with gaps over 1 eV in r²SCAN, on three oxides and TiCoSb, whose gaps reach 2.2 eV, it fell short of all 14 measured coefficients, typically by a third. Our checks add no k-points between the lines that a note describes, so a value can occasionally be off by several times what they show, above all where many bands cross near an edge, as in a supercell."}, "notes": ["Each mass is that of one parabolic band with as many holes and the same conductivity or Seebeck coefficient.", "The values without an axis are for grains of all orientations side by side. In so low a symmetry the axes are the conductivity's principal ones, which are found anew at each doping and temperature.", "While one sign of carrier conducts, the coefficient depends on how the relaxation time changes with energy, and not on its length. The second set of values has scattering in proportion to the density of states, which in doped crystals missed measurements by more, nearly always falling short, and sometimes had the wrong sign.", "The highest power factor is sought among the dopings of 10¹⁷ to 10²¹ per cm³ that give the coefficient the carriers' own sign, and leave the Fermi level within 0.5 eV of the gap.", "Doping only moves the Fermi level in the static crystal's bands, which is crude at 10²¹ per cm³. Phonon drag and polarons are left out, and whether the crystal can be so doped or so heated isn't calculated.", "The remaining notes are on the crystal's structure and ground state.", "The gap in r²SCAN is typically 20 to 30% too narrow, by our tests."], "values": {"net_doping_per_cm3": [1e+18, 1e+19, 1e+20, 1e+21], "seebeck_coefficient_microvolt_per_K": {"300 K": [480, 285, 116, 37], "600 K": [579, 382, 196, 73], "900 K": [648, 451, 260, 108]}, "seebeck_coefficient_with_scattering_by_density_of_states_microvolt_per_K": {"300 K": [432, 237, 70, -34], "600 K": [515, 318, 131, -18], "900 K": [574, 376, 183, 14]}, "seebeck_coefficient_by_axis_microvolt_per_K": {"best conducting": {"300 K": [477, 282, 112, 47], "600 K": [576, 380, 195, 89], "900 K": [654, 457, 267, 126]}, "second": {"300 K": [482, 286, 117, 40], "600 K": [581, 384, 199, 74], "900 K": [650, 453, 262, 107]}, "third": {"300 K": [485, 289, 120, 18], "600 K": [579, 382, 194, 46], "900 K": [637, 440, 246, 78]}}, "conductivity_over_relaxation_time_1e18_per_ohm_m_s": {"300 K": [0.029, 0.29, 2.6, 15], "600 K": [0.024, 0.24, 2.2, 13], "900 K": [0.017, 0.17, 1.6, 10]}, "conductivity_over_relaxation_time_by_axis_1e18_per_ohm_m_s": {"best conducting": {"300 K": [0.036, 0.36, 3.2, 17], "600 K": [0.029, 0.29, 2.6, 16], "900 K": [0.021, 0.21, 2.0, 13]}, "second": {"300 K": [0.028, 0.27, 2.5, 15], "600 K": [0.023, 0.23, 2.1, 13], "900 K": [0.017, 0.17, 1.6, 10]}, "third": {"300 K": [0.023, 0.23, 2.2, 12], "600 K": [0.02, 0.19, 1.8, 9.8], "900 K": [0.014, 0.14, 1.3, 7.5]}}, "fermi_level_below_the_valence_band_top_eV": {"300 K": [-0.08, -0.02, 0.07, 0.28], "600 K": [-0.22, -0.1, 0.03, 0.24], "900 K": [-0.4, -0.22, -0.04, 0.19]}, "conductivity_mass_in_electron_masses": {"300 K": [0.97, 0.98, 1.1, 1.9], "600 K": [1.2, 1.2, 1.3, 2.2], "900 K": [1.6, 1.6, 1.7, 2.7]}, "seebeck_mass_in_electron_masses": {"300 K": [0.9, 0.9, 0.93, 1.2], "600 K": [0.97, 0.97, 1.0, 1.3], "900 K": [1.1, 1.1, 1.1, 1.3]}, "highest_power_factor_over_relaxation_time_1e10_W_per_m_K2_s": {"300 K": 3.6, "600 K": 9.1, "900 K": 14}, "doping_at_that_power_factor_per_cm3": {"300 K": 7e+19, "600 K": 2e+20, "900 K": 4e+20}, "seebeck_coefficient_at_that_power_factor_microvolt_per_K": {"300 K": 137, "600 K": 147, "900 K": 161}, "gap_of_these_bands_eV": 4.17}, "structure": {"cell": {"a": 4.991, "b": 4.564, "c": 8.623, "beta": 90.03}, "sites": [["Ba", "2a", 0.2491, 0, 0.3375], ["Ga", "2a", 0.2514, 0.0892, 0.8586], ["H", "2a", -0.0037, 0.9839, 0.7627], ["H", "2a", 0.2477, 0.9724, 0.0283], ["H", "2a", 0.2507, 0.4965, 0.5162], ["H", "2a", 0.2513, 0.4359, 0.8415], ["H", "2a", 0.4894, 0.4842, 0.2333]], "relaxed_in": "r²SCAN", "starting_structure": "a calculated one from the Materials Project"}, "ground_state": {"method": "r²SCAN", "program": "dft", "energy_above_hull_meV_per_atom": 0, "magnetic_order": "none"}, "notes_on_the_results": {"notes": ["The bands are r²SCAN's, corrected by a fit to HSE06's own levels at 63 k-points. Near the edges the fit misses a point that is left out of it by about 4 meV, on average.", "The bands have a gap of 4.17 eV, against a gap of 3.59 eV in r²SCAN with spin–orbit coupling.", "Within 0.3 eV of their top, the valence bands have maxima at the zone-boundary point k = (0, 0, 0.5) (one valley) and at the zone-boundary point k = (0.5, 0, 0) (one valley, 0.29 eV lower). Here k is in the reciprocal axes of the conventional cell. Valleys with a barrier of under 15 meV between them count as one. Where two bands cross, the interpolation can make the crossing look like a valley.", "The sums count the calculated bands' states within 1.2 eV of the band edges, with BoltzTraP2's limit on the Fermi function's argument (fd._FD_XMAX) set to 60. For the second set, our script finds the mean squared velocity at each energy in bins of 0.005 meV, on up to eight randomly shifted k-meshes.", "BoltzTraP2 interpolated the bands from 1,160 k-points that symmetry leaves distinct, and misses further points near the edges by about 1 meV. The crystal's lattice planes lie up to 8.6 Å apart, so each k-point near a band edge was put on a line of 12 across the zone, at right angles to those planes. As a check, the sums were repeated with lines of half as many, and with a Fourier series that is smoother from one line to the next, each time with other random shifts. That changes the given tables of Seebeck coefficients and conductivities by 1% or less, with a coefficient's size taken as at least 86 μV/K and at most 500.", "The remaining notes are on the crystal's structure and ground state.", "The crystal's structure is within 0.1 Å of space group Pmn2_1."]}, "run_times": {"this_property": ["r²SCAN+SOC single point with band energies, 5 runs (14 atoms, 48 k-points): from 8 s (bands at 4 k-points) to 18 s (bands at 65 k-points) on 16 vCPUs, summing to 59 s.", "Gaussian-process model of a hybrid's correction to the bands, 3 runs: 2 to 3 s each on 4 vCPUs (AMD EPYC), summing to 8 s.", "HSE06+SOC single point with band energies, 2 runs (14 atoms, 32 k-points, light settings): 2.9 min (bands at 28 k-points) and 2.9 min (bands at 20 k-points) on 16 vCPUs (Intel Xeon).", "r²SCAN+SOC single point with band energies, 4 runs (14 atoms, 48 k-points, bands at 211 k-points): 46 s to 2.3 min each on 16 vCPUs (Intel Xeon), summing to 4.8 min.", "BoltzTraP2, band interpolation and Boltzmann transport, 3 runs (14 atoms, 16 bands): from 36 s to 42 s (both of those: 1,160 irreducible k-points) on 4 vCPUs (AMD EPYC), summing to 1.9 min.", "BoltzTraP2, band interpolation and search for valleys (14 atoms, 16 bands, 322 irreducible k-points): 5 s on 4 vCPUs (AMD EPYC).", "Together these used 3.2 vCPU-hours."]}}